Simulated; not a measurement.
{"formula": "Cs2Hg3I8", "space_group": "Cm", "property": "the gap in a hybrid made for molecules, with unscreened exchange at long range", "method": {"name": "a long-range corrected hybrid, starting from the crystal as relaxed in r²SCAN+rVV10", "program": "dft", "settings": {"hybrid": "CAM-B3LYP"}, "run_in": "CAM-B3LYP", "as_run": ["The DFT code calculated the crystal as relaxed in r²SCAN+rVV10, with no atom moved, in CAM-B3LYP, which has 19% exact exchange at short range and 65% at long range, with parameters fitted to molecules."], "in_general": "CAM-B3LYP (Yanai et al., 2004) and LC-ωPBE (Vydrov and Scuseria, 2006) lack a crystal's screening. Spin–orbit coupling and zero-point motion are left out. Allowing for those, in our tests CAM-B3LYP's gaps were 1 to 3 eV too wide in semiconductors and main-group oxides, and LC-ωPBE's 4 to 5, reaching 5 and 7 with partly filled d shells. CAM-B3LYP was within about 1 eV in alkali halides and alkaline-earth fluorides. The DFT code gives the levels and the moments. Our own scripts find the band edges, taking levels between the k-mesh's points from a like hybrid of shorter range.", "caveats": ["Spin–orbit coupling, which is left out, may narrow this gap. In our tests on 207 iodides, pooled over methods from PBE and r²SCAN to hybrids and G₀W₀, it took 0.2 eV off the gap in the median, and up to 0.5."]}, "notes": ["The DFT code calculated the crystal as relaxed in r²SCAN+rVV10, with no atom moved, in CAM-B3LYP, which has 19% exact exchange at short range and 65% at long range, with parameters fitted to molecules."], "structure": {"cell": {"a": 7.37, "b": 21.858, "c": 7.665, "beta": 110.16}, "sites": [["Cs", "4b", 0, 0.1309, 0], ["Hg", "2a", 0.2257, 0, 0.5516], ["Hg", "4b", 0.3784, 0.1942, 0.6405], ["I", "2a", 0.3204, 0, 0.9272], ["I", "2a", 0.8759, 0, 0.2753], ["I", "4b", 0.0101, 0.3067, 1.0202], ["I", "4b", 0.4606, 0.3086, 0.4961], ["I", "4b", 0.4777, 0.0943, 0.4646]], "relaxed_in": "r²SCAN+rVV10", "starting_structure": "a calculated one from the Materials Project"}, "values": {"band_gap_by_CAM-B3LYP_in_eV": 5.15}, "notes_on_the_results": {"notes": ["Band gap (CAM-B3LYP): 5.15 eV, direct, at Γ. Spin–orbit coupling, which is left out, may narrow this gap. In our tests on 207 iodides, pooled over methods from PBE and r²SCAN to hybrids and G₀W₀, it took 0.2 eV off the gap in the median, and up to 0.5. r²SCAN+rVV10's own gap is 2.03 eV, and direct."]}, "run_times": {"this_calculation": ["CAM-B3LYP single point (13 atoms, 20 k-points): 5.1 min on 32 vCPUs (Intel Xeon).", "The DFT code, double-range-separated hybrid single point with band energies (13 atoms, 20 k-points, bands at 4 k-points): 2.7 min on 32 vCPUs (AMD EPYC).", "Together these used 4.2 vCPU-hours."]}}